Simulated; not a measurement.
{"formula": "RhIrCu", "space_group": "P6_3mc", "property": "Mössbauer parameters", "of": {"nucleus": "193Ir"}, "method": {"name": "r²SCAN", "program": "dft", "known_error": "These runs use's own PAW data, which differ from the ground state's."}, "notes": ["Spin–orbit coupling is left out, which can move the gradients at and beside Ir. In our tests it moved some heavy elements' by next to nothing, and Bi's in Bi₂Se₃ by over half."], "values": {"sites": {"Ir": {"isomer_shift_mm_per_s": 0.42, "quadrupole_splitting_mm_per_s": 1.01, "Vzz_1e21_V_per_m2": 6.55, "asymmetry": 0, "Vzz_axis": "along c"}}}, "structure": {"cell": {"a": 2.679, "c": 12.877}, "sites": [["Rh", "2b", "1/3", "2/3", 0], ["Ir", "2a", 0, 0, 0.1694], ["Cu", "2b", "1/3", "2/3", 0.3357]], "relaxed_in": "r²SCAN", "starting_structure": "a calculated one from the Alexandria database"}, "ground_state": {"method": "r²SCAN", "program": "dft", "energy_above_hull_meV_per_atom": 81, "magnetic_order": "none"}, "notes_on_the_results": {"notes": ["The parameters are for atoms at rest. Velocities are for the γ ray of 73 keV. The splitting has the sign of eQVzz, for the ground level's tabulated quadrupole moment Q of +751 mb (Stone, IAEA, INDC(NDS)-0833, 2021).", "At Ir, a coarser mesh of k-points changes the quadrupole splitting by 0.06 mm/s.", "By Löwdin's projections in the DFT code, Ir's d orbitals hold 7.93 electrons, and dxy + dx²−y² − (dxz + dyz)/2 − dz² is −0.16, with z along the axis of Vzz. These counts move charge from anions to cations, so they compare only between sites with like neighbours, and to about 0.03 electron. A positive imbalance makes Vzz more positive, but uneven p orbitals, which aren't counted, often outweigh it.", "The isomer shift is against Ir metal, from the density at the nucleus by a straight line that is fitted to the measured shifts of 7 sites. So few sites make the known error itself unsure, and five of them are complex ions, which we calculated in salts of our own choice."]}, "run_times": {"this_property": ["r²SCAN single point with electric field gradients (6 atoms, 6,300 k-points): 96 s on 4 vCPUs (Intel Xeon).", "r²SCAN single point with electric field gradients on a coarser k-mesh as a check (6 atoms, 2,880 k-points): 65 s on 4 vCPUs (Intel Xeon).", "r²SCAN single point (6 atoms, 1,296 k-points): 35 s on 4 vCPUs (Intel Xeon).", "Together these used 13 vCPU-minutes."]}}